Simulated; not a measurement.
{"formula": "Mg2HfS4", "space_group": "P4_122", "property": "electric field gradients and quadrupole couplings", "method": {"name": "r²SCAN", "program": "dft", "known_error": "In our tests on 74 crystals, 83 quadrupole couplings of various elements lay typically 10% from the measured ones, and within 25% four times in five, though small ones can be far off."}, "notes": ["The gradients are for atoms at rest. Vzz is the tensor's principal value of largest size. A coupling is the size of eQVzz/h, for the isotope's tabulated quadrupole moment Q (Stone, IAEA, INDC(NDS)-0833, 2021). A site's number counts its element's sites in the structure's order.", "Spin–orbit coupling is left out, which can move the gradients at and beside Hf. In our tests it moved some heavy elements' by next to nothing, and Bi's in Bi₂Se₃ by over half.", "The remaining notes are on the crystal's structure and ground state.", "The gap in r²SCAN is typically 20 to 30% too narrow, by our tests."], "caution": "Some of these results are doubtful; see the notes after them.", "values": {"sites": {"Mg1": {"Vzz_1e21_V_per_m2": -0.138, "asymmetry": 0.15, "Vzz_axis": "towards a neighbouring S", "isotope": "25Mg", "quadrupole_coupling_size_MHz": 0.664, "highest_NQR_line_MHz": 0.198}, "Mg2": {"Vzz_1e21_V_per_m2": 0.39, "asymmetry": 0.63, "Vzz_axis": "at 87° to its shortest bond (to S)", "isotope": "25Mg", "quadrupole_coupling_size_MHz": 1.87, "highest_NQR_line_MHz": 0.526}, "Hf": {"Vzz_1e21_V_per_m2": -1.75, "asymmetry": 0.72, "isotope": "177Hf", "quadrupole_coupling_size_MHz": 143, "highest_NQR_line_MHz": 28.9}, "S1": {"Vzz_1e21_V_per_m2": 1.75, "asymmetry": 0.28, "isotope": "33S", "quadrupole_coupling_size_MHz": 2.94, "highest_NQR_line_MHz": 1.49}, "S2": {"Vzz_1e21_V_per_m2": 1.7, "asymmetry": 0.82, "isotope": "33S", "quadrupole_coupling_size_MHz": 2.85, "highest_NQR_line_MHz": 1.58}}}, "structure": {"cell": {"a": 7.537, "c": 10.571}, "sites": [["Mg", "4a", 0, 0.2467, 0], ["Mg", "4c", 0.2493, 0.2493, 0.375], ["Hf", "4b", 0.5, 0.238, 0], ["S", "8d", 0.0178, 0.2537, 0.7546], ["S", "8d", 0.2569, 0.4846, 0.9907]], "relaxed_in": "r²SCAN", "starting_structure": "a calculated one from the Alexandria database"}, "ground_state": {"method": "r²SCAN", "program": "dft", "energy_above_hull_meV_per_atom": 17, "magnetic_order": "none"}, "notes_on_the_results": {"notes": ["Where the asymmetry is near 1, Vzz's sign and axis say little."]}, "run_times": {"this_property": ["r²SCAN single point with electric field gradients (28 atoms, 64 k-points): 40 s on 4 vCPUs (AMD EPYC)."]}}